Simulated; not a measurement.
{"formula": "C10H12MnN2O8S2", "space_group": "P2_1/c", "property": "relaxed structure and formation energy", "method": {"name": "r²SCAN+rVV10", "program": "dft", "known_error": "On molecular and organic crystals with hydrogen in our tests, none with a Hubbard U, it put 14 formation energies 0.1 eV per atom below their measured enthalpies, and made volumes 5% too small, on average. Its competing phases and elements may have used any of our builds. Put on one zero, their energies agreed within 0.13 meV per atom in nine of ten, but about one magnetic run in fifty ended in another state."}, "notes": ["The hull is built from a list of measured and predicted phases of these elements, in the same method. Most of those were relaxed by a learned potential and then loosely by DFT, which in a few left the potential's cell as it was.", "In our tests the cohesive energies of 22 transition metals missed by 0.4 eV per atom on average, and a compound carries its elements' errors in proportion.", "The formation energy leaves out zero-point energy, which matters with so much hydrogen.", "An organic compound can lie far above the hull and still keep, since its bonds change only over high barriers.", "The groups are judged by their atoms' distances, and leave out bonds to metals.", "A label such as H1 counts that element's sites, in the structure's order.", "Our list of phases has no other structure of this formula, so none was compared.", "Without a U, the gap in r²SCAN+rVV10 of a compound with moments on an open d shell can be several times too narrow.", "r²SCAN+rVV10 can choose the wrong magnetic order, or give one to a crystal that really has none."], "caution": "Some of these results are doubtful; see the notes after them.", "structure": {"cell": {"a": 7.616, "b": 12.979, "c": 6.978, "beta": 94.98}, "sites": [["N", "4e", 0.2023, 0.1174, 0.1149], ["H", "4e", 0.0265, 0.2371, 0.0609], ["H", "4e", 0.1158, 0.6627, 0.7231], ["H", "4e", 0.1438, 0.5696, 0.8628], ["H", "4e", 0.2467, 0.1245, 0.6334], ["H", "4e", 0.397, 0.0088, 0.179], ["H", "4e", 0.4403, 0.675, 0.7656], ["Mn", "2a", 0, 0, 0], ["C", "4e", 0.1624, 0.2181, 0.1047], ["C", "4e", 0.2858, 0.2046, 0.6454], ["C", "4e", 0.3685, 0.0906, 0.1703], ["C", "4e", 0.4583, 0.2323, 0.7012], ["C", "4e", 0.5008, 0.6635, 0.2848], ["O", "4e", 0.0698, 0.5944, 0.7501], ["O", "4e", 0.1888, 0.7157, 0.1442], ["O", "4e", 0.2173, 0.5786, 0.3849], ["O", "4e", 0.297, 0.5465, 0.0601], ["S", "4e", 0.2832, 0.6232, 0.2112]], "relaxed_in": "r²SCAN+rVV10", "before_relaxation": {"source": "a measured one from the Crystallography Open Database", "space_group": "P2_1/c", "cell": {"a": 7.63, "b": 13.201, "c": 7.271, "beta": 96.52}, "sites": [["N", "4e", 0.2084, 0.1169, 0.1103], ["H", "4e", 0.0547, 0.2355, 0.0646], ["H", "4e", 0.1133, 0.6574, 0.7295], ["H", "4e", 0.1331, 0.5735, 0.8492], ["H", "4e", 0.2627, 0.1409, 0.6363], ["H", "4e", 0.4047, 0.0219, 0.1747], ["H", "4e", 0.4466, 0.6878, 0.7697], ["Mn", "2a", 0, 0, 0], ["C", "4e", 0.1706, 0.2162, 0.1017], ["C", "4e", 0.2946, 0.2088, 0.6449], ["C", "4e", 0.3761, 0.0903, 0.1666], ["C", "4e", 0.4668, 0.2366, 0.701], ["C", "4e", 0.4921, 0.661, 0.2871], ["O", "4e", 0.0783, 0.5936, 0.7404], ["O", "4e", 0.1766, 0.7105, 0.1534], ["O", "4e", 0.2136, 0.5758, 0.38], ["O", "4e", 0.2847, 0.5466, 0.069], ["S", "4e", 0.2736, 0.6203, 0.2148]]}}, "values": {"formation_energy_eV_per_atom": -0.57, "energy_above_hull_meV_per_atom": 204, "cohesive_energy_eV_per_atom": 4.77, "band_gap_eV": 2.09, "gap_is_direct": false, "least_direct_gap_eV": 2.23, "density_g_per_cm3": 1.97, "volume_Å3_per_atom": 9.82, "magnetic_order": "ferromagnetic", "kind_of_order_is_decided_in_this_method": false, "net_moment_μB_per_formula_unit": 5.0, "covalent_groups_of_non_metals_per_formula_unit": {"C5H4NO3S": 2, "H2O": 2}, "dimensions_of_bonding": 1, "is_polar": false, "nearest_neighbours_Å": {"H–O": 0.98, "H–C": 1.08, "N–C": 1.34, "C–C": 1.39, "O–S": 1.46, "Mn–O": 2.16}, "neighbours": {"N": "2 C at 1.34 Å (118° apart) and 1 Mn at 2.26 Å", "H1, H4, H5 and H6": "1 C at 1.08 Å", "H2 and H3": "1 O at 0.98 Å, facing 1 O at 1.75 to 1.78 Å (O–H···O 169 to 173°)", "Mn": "4 O at 2.16 Å and 2 N at 2.26 Å [MnO₄N₂ octahedron, angles 84 to 96°]", "C1 and C3": "1 H at 1.08 Å, 1 N at 1.34 Å and 1 C at 1.39 Å (N–C–C 122 to 123°)", "C2 and C4": "1 H at 1.08 Å and 2 C at 1.39 Å (C–C–C 118 to 119°)", "C5": "2 C at 1.39 Å (120° apart) and 1 S at 1.77 Å", "O1": "2 H at 0.98 Å (105° apart) and 1 Mn at 2.16 Å", "O2 and O4": "1 S at 1.46 Å", "O3": "1 S at 1.47 Å and 1 Mn at 2.16 Å (S–O–Mn 145°)", "S": "3 O (2 at 1.46 and 1 at 1.47 Å) and 1 C at 1.77 Å"}, "lowest_mixture_of_other_formulas": [{"formula": "NH4HCO3", "space_group": "Pccn", "share_of_atoms": 0.571, "formation_energy_eV_per_atom": -0.965, "structure_is_from": "the Materials Project"}, {"formula": "C", "share_of_atoms": 0.219}, {"formula": "H2O", "space_group": "R-3", "share_of_atoms": 0.086, "formation_energy_eV_per_atom": -1.067, "structure_is_from": "the Materials Project"}, {"formula": "MnS2", "space_group": "P-3m1", "share_of_atoms": 0.057, "formation_energy_eV_per_atom": -0.8, "structure_is_by_analogy": true}, {"formula": "MnCO3", "space_group": "R-3c", "share_of_atoms": 0.048, "formation_energy_eV_per_atom": -1.782, "structure_is_from": "the Materials Project"}, {"formula": "S", "share_of_atoms": 0.019}], "energy_above_that_mixture_meV_per_atom": 204}, "measured": ["Measured at 294 K: a = 7.630 Å, b = 13.201 Å, c = 7.271 Å and β = 96.52° (Qiu et al., Acta Crystallographica E, 2008; COD 2218408). The relaxed volume is 5.6% smaller. In the measured cell, the relaxed fractional coordinates put every atom but H within 0.14 Å of its measured place, and every H within 0.25 Å. A measured place of H is often rough, above all where it was found with X-rays, which hardly see H and put it too near the atom that it is bonded to."], "notes_on_the_results": {"notes": ["DFT reaches this structure both by itself and after a learned potential has taken the relaxation's first steps. No distortion of lower symmetry was looked for, except any that an order of spins or orbitals brings, so the crystal may be unstable against one.", "The lowest orders that were compared lie within 1 meV per magnetic atom of each other, so in this method the crystal would order only below about 10 K, if at all, unless other pairs of spins couple more strongly.", "Its volume ends 6% smaller than in the measured structure from which it began. The calculation leaves out thermal and zero-point expansion.", "Through its 2 N and 4 O, Mn shares corners with 2 S. Through its 3 O, S shares a corner with 1 Mn. That count leaves out C.", "The strongest bonds, judged by their lengths, form chains, and the shortest contact between those is H–O at 1.75 Å. Between atoms other than H it is O–O at 2.72 Å.", "The formation energy is relative to N₂ molecules, H₂ molecules, antiferromagnetic δ-Mn (lower in r²SCAN+rVV10 than its usual form), graphite, O₂ molecules and orthorhombic S₈.", "The magnetic order is undecided, since the lowest states are too close to rank with confidence.", "The band gap runs from the top of the valence bands at Γ in the majority spin to the bottom of the conduction bands at Γ in the other. The least direct gap within one spin lies at a point near k = (0.16, 0, −0.43). Here k is in the reciprocal axes of the conventional cell."]}, "run_times": {"relaxation_and_ground_state": ["The learned potential PET-OMat, first guess at the structure, which DFT may not use (70 atoms): 36 s on 4 vCPUs (AMD EPYC).", "r²SCAN+rVV10 single point, 13 runs (spin-polarised): from 14 s (70 atoms, 16 k-points, light settings) to 47 s (140 atoms, 12 k-points, light settings) on 16 vCPUs (AMD EPYC), summing to 5.8 min.", "r²SCAN+rVV10 relaxation, 5 runs (70 atoms, spin-polarised): from 24 s (18 k-points, 2 steps) to 60 s (60 k-points, 2 steps) on 16 vCPUs (AMD EPYC), summing to 3.7 min.", "r²SCAN+rVV10 single point with band energies, 3 runs (70 atoms, 60 k-points, spin-polarised): from 42 s (bands at 10 k-points) to 68 s (bands at 48 k-points) on 16 vCPUs (AMD EPYC), summing to 2.6 min.", "Together these used 3.3 vCPU-hours."]}}